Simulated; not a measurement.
{"formula": "Sr2InGa7", "space_group": "P-4m2", "property": "surface energy and work function", "of": {"face": "(0 0 1)", "terminations": ["half a plane of Sr, with Ga at 1.24 Å and 2 Ga at 2.62 Å beneath it as cut", "half a plane of Sr, with Ga at 1.26 Å and InGa at 2.80 Å beneath it as cut"]}, "method": {"name": "r²SCAN on a slab", "program": "dft", "known_error": "In our r²SCAN tests, work functions were 0.2 eV too low on average and up to 0.7 (37 faces of 16 crystals), and five elements' mean surface energies within 21% of measurement; compounds' are untested."}, "notes": ["The surface stress is rough: in our test on one face of a metal, it went from 0.8 to 1.9 N/m with the mesh and the thickness.", "The cut leaves half of one plane on each side, and a face that ends in a whole plane can have very different values.", "The cut breaks 34.6 Sr–Ga (3.41 to 3.59 Å), 4.9 Ga–Ga (2.50 Å) and 4.9 Sr–In (3.59 Å) bonds per nm², for the two new faces together.", "The slab's two sides differ, so its energy and stress are their means, and any pair of numbers is in the order of the terminations.", "The slab is bare and stoichiometric. A learned potential (PET-OMat) chose its cut and starting positions, from which r²SCAN relaxed it, with its middle held. A reconstruction may have been missed, and no other thickness was tried."], "values": {"mean_surface_energy_J_per_m2": 0.96, "work_function_eV": [2.89, 2.96], "mean_tensile_surface_stress_averaged_over_directions_N_per_m": 1.1, "outer_atoms_move_out_from_slab_middle_A": [{"Sr": -0.32}, {"Sr": -0.25}]}, "structure": {"cell": {"a": 4.496, "c": 10.843}, "sites": [["Sr", "2g", 0, 0.5, 0.258], ["In", "1a", 0, 0, 0], ["Ga", "1b", 0.5, 0.5, 0], ["Ga", "1c", 0.5, 0.5, 0.5], ["Ga", "1d", 0, 0, 0.5], ["Ga", "2g", 0, 0.5, 0.6275], ["Ga", "2g", 0, 0.5, 0.8582]], "relaxed_in": "r²SCAN", "starting_structure": "a calculated one from the Alexandria database", "slab": {"atoms": 20, "thickness_A": 10.8, "surface_cell": {"a": 4.5, "b": 8.99, "gamma": 90.0}}}, "ground_state": {"method": "r²SCAN", "program": "dft", "energy_above_hull_meV_per_atom": 12, "magnetic_order": "none"}, "notes_on_the_results": {"notes": ["Another cut of this face gives 1.0 J/m², as the mean of its two sides."]}, "run_times": {"this_property": ["The learned potential PET-OMat, first guess at the structure, which DFT may not use (10 atoms): 9 s on 4 vCPUs (AMD EPYC).", "The learned potential PET-OMat, screening and relaxations of candidate slabs, 3 runs (at most 112 atoms): from 28 s (1 face) to 4.8 min (13 faces) on 16 vCPUs, summing to 6.1 min.", "r²SCAN relaxation in a fixed cell, 4 runs (cell with vacuum): from 19 s (10 atoms, 81 k-points, 7 steps) to 54 s (40 atoms, 18 k-points, 5 steps) on 16 vCPUs, summing to 2.5 min.", "r²SCAN single point, 7 runs: from 15 s (10 atoms, 1,014 k-points) to 94 s (30 atoms, 65 k-points, cell with vacuum) on 16 vCPUs, summing to 5.0 min.", "r²SCAN single point (10 atoms, 169 k-points, cell with vacuum): 45 s on 4 vCPUs (Intel Xeon).", "Together these used 3.7 vCPU-hours.", "These runs were for 4 cuts of its faces together."]}}